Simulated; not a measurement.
{"formula": "Ca5Ag2Sn5", "space_group": "C2/m", "property": "relaxed structure and formation energy", "method": {"name": "r²SCAN", "program": "dft", "known_error": "On alloys and other crystals with few anions or none in our tests, it missed measured formation enthalpies by 0.05 eV per atom and volumes by 1.5% on average. Its competing phases and elements may have used any of our builds. Put on one zero, their energies agreed within 0.13 meV per atom in nine of ten, but about one magnetic run in fifty ended in another state."}, "notes": ["The values with spin–orbit coupling rest on a further run, with no atom moved. All the others leave it out.", "The hull is built from a list of measured and predicted phases of these elements, in the same method. Most of those were relaxed by a learned potential and then loosely by DFT, which in a few left the potential's cell as it was.", "In our tests the cohesive energies of 22 transition metals missed by 0.4 eV per atom on average, and a compound carries its elements' errors in proportion.", "The states at the Fermi level are averaged over about 0.1 eV.", "A label such as Ca1 counts that element's sites, in the structure's order.", "The crystal's structure is within 0.1 Å of space group Immm.", "The formation energy is relative to fcc Ca, fcc Ag and grey Sn.", "Our list of phases has no other structure of this formula, so none was compared.", "r²SCAN puts grey tin, the reference for Sn, about 0.1 eV per atom too far below white tin, the metal (against the real difference in Mehl et al., arXiv:2010.07168). So a metal's formation energy can be about 0.1 eV too high for each Sn atom, as our fit to measured intermetallics also finds, with a wide scatter. That changes its energy above the hull only where elemental Sn is a competing phase."], "caution": "Some of these results are doubtful; see the notes after them.", "values": {"formation_energy_eV_per_atom": -0.59, "energy_above_hull_meV_per_atom": 69, "cohesive_energy_eV_per_atom": 3.29, "band_gap_eV": 0.0, "states_at_fermi_level_per_eV_per_atom": 0.4, "unenhanced_sommerfeld_coefficient_mJ_per_K2_per_mol_of_atoms": 0.94, "density_g_per_cm3": 5.18, "volume_Å3_per_atom": 26.97, "magnetic_order": "none", "formation_energy_with_spin_orbit_eV_per_atom": -0.592, "band_gap_with_spin_orbit_eV": 0.0, "states_at_fermi_level_with_spin_orbit_per_eV_per_atom": 0.39, "dimensions_of_bonding": 3, "is_polar": false, "nearest_neighbours_Å": {"Ag–Sn": 2.79, "Sn–Sn": 3.03, "Ca–Sn": 3.12, "Ca–Ag": 3.23}, "neighbours": {"Ca1": "6 Sn (4 at 3.12 and 2 at 3.54 Å), 4 Ag at 3.23 Å and 4 Ca at 3.64 Å", "Ca2": "3 Ag (1 at 3.25 and 2 at 3.91 Å), 7 Sn at 3.29 to 3.64 Å and 5 Ca at 3.64 to 3.89 Å", "Ca3": "1 Ag at 3.25 Å, 7 Sn at 3.28 to 3.66 Å and 5 Ca at 3.64 to 3.88 Å", "Ag": "4 Sn (2 at 2.79, 1 at 2.91 and 1 at 2.92 Å) and 8 Ca (4 at 3.23 to 3.25 and 4 at 3.91 to 3.93 Å)", "Sn1": "4 Sn (2 at 3.03 and 2 at 3.15 Å) and 8 Ca (4 at 3.64 and 4 at 3.66 Å)", "Sn2": "2 Ag at 2.79 Å (120° apart), 1 Sn at 3.15 Å and 7 Ca (4 at 3.32, 2 at 3.47 and 1 at 3.54 Å)", "Sn3": "2 Ag at 2.91 and 2.92 Å, 1 Sn at 3.03 Å and 6 Ca (2 at 3.12, 2 at 3.28 and 2 at 3.29 Å)"}, "lowest_mixture_of_other_formulas": [{"formula": "Ca3AgSn3", "space_group": "C2/m", "share_of_atoms": 0.875, "formation_energy_eV_per_atom": -0.672, "structure_is_from": "Alexandria"}, {"formula": "CaAgSn", "space_group": "P-6m2", "share_of_atoms": 0.125, "formation_energy_eV_per_atom": -0.564, "structure_is_by_analogy": true}], "energy_above_that_mixture_meV_per_atom": 69}, "structure": {"cell": {"a": 16.706, "b": 4.828, "c": 10.016, "beta": 126.74}, "sites": [["Ca", "2a", 0, 0, 0], ["Ca", "4i", 0.1445, 0, 0.4521], ["Ca", "4i", 0.1456, 0, 0.8383], ["Ag", "4i", 0.3402, 0, 0.8392], ["Sn", "2d", 0, 0.5, 0.5], ["Sn", "4i", 0.2644, 0, 0.2647], ["Sn", "4i", 0.4992, 0, 0.197]], "relaxed_in": "r²SCAN", "before_relaxation": {"source": "a calculated one from the Alexandria database", "space_group": "C2/m", "cell": {"a": 16.494, "b": 4.859, "c": 10.192, "beta": 126.81}, "sites": [["Ca", "2a", 0, 0, 0], ["Ca", "4i", 0.1307, 0, 0.4354], ["Ca", "4i", 0.1616, 0, 0.8407], ["Ag", "4i", 0.3426, 0, 0.7887], ["Sn", "2d", 0, 0.5, 0.5], ["Sn", "4i", 0.2604, 0, 0.2663], ["Sn", "4i", 0.471, 0, 0.1721]]}}, "notes_on_the_results": {"notes": ["DFT reaches this structure both by itself and after a learned potential has taken the relaxation's first steps. No distortion of lower symmetry was looked for, except any that an order of spins or orbitals brings, so the crystal may be unstable against one.", "The crystal's relaxation moved far from the starting structure.", "No moments survive from a start with parallel spins."]}, "run_times": {"relaxation_and_ground_state": ["The learned potential PET-MAD, first guess at the structure, which DFT may not use (12 atoms): 13 s on 4 vCPUs (AMD EPYC).", "r²SCAN single point, 3 runs (12 atoms): from 22 s (36 k-points, spin-polarised) to 27 s (120 k-points, light settings) on 4 vCPUs, summing to 71 s.", "r²SCAN single point (12 atoms, 120 k-points, spin-polarised, light settings): 12 s on 16 vCPUs (AMD EPYC).", "r²SCAN relaxation, 6 runs (12 atoms): from 11 s (48 k-points, 6 steps) to 25 s (135 k-points, 7 steps) on 16 vCPUs (AMD EPYC), summing to 1.9 min.", "r²SCAN single point with band energies (12 atoms, 135 k-points, bands at 218 k-points): 47 s on 16 vCPUs (AMD EPYC).", "r²SCAN single point with density of states (12 atoms, 72 k-points, 576-point k-mesh for the density of states): 11 s on 16 vCPUs (AMD EPYC).", "r²SCAN+SOC single point with density of states (12 atoms, 72 k-points, 576-point k-mesh for the density of states): 62 s on 16 vCPUs (AMD EPYC).", "Together these used 71 vCPU-minutes."]}}